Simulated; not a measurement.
{"formula": "MgCrSF5", "space_group": "P-1", "property": "magnetic ground state among collinear orders", "method": {"name": "r²SCAN+U (U = 1 eV on Cr)", "program": "dft", "known_error": "On oxides and halides with a U in our tests, it told rightly whether a magnet has a net moment or is an antiferromagnet in 158 of 184, missed measured ordered moments by 0.3 μB on average, and gave an order to 10 of 11 that really have none. Its competing phases and elements may have used one too. Put on one zero, their energies agreed within 0.13 meV per atom in nine of ten, but about one magnetic run in fifty ended in another state."}, "notes": ["The moments are spins alone, and a site's is that within a sphere whose radius is about 0.4 of its atom's shortest bond.", "A label such as Cr1 counts that element's sites, in the structure's order.", "In our tests on five chlorides and bromides, the gap in r²SCAN with a U was up to 1.5 eV too narrow. We have tested no fluoride, whose gap may be several eV too narrow."], "caution": "Some of these results are doubtful; see the notes after them.", "values": {"magnetic_order": "antiferromagnetic", "kind_of_order_is_decided_in_this_method": true, "net_moment_μB_per_formula_unit": 0.0, "site_moments_μB": {"Cr1": [2.41, -2.41], "Cr2": [2.41, -2.41], "S": [0.05, -0.05]}, "list_of_orders": [{"order": "spins opposed in all of the Cr1–Cr2 pairs at 3.67 Å, all of the Cr1–Cr1 pairs at 6.39 Å and none at 7.34 Å", "energy_meV_per_magnetic_atom": -13.9}, {"order": "the ground state's order (spins opposed in all of the Cr1–Cr2 pairs at 3.67 Å, none of the Cr1–Cr1 pairs at 6.39 Å and none at 7.34 Å)", "energy_meV_per_magnetic_atom": -13.9}, {"order": "spins opposed in half of the Cr1–Cr2 pairs at 3.67 Å, none of the Cr1–Cr1 pairs at 6.39 Å and none at 7.34 Å", "energy_meV_per_magnetic_atom": -10.7}, {"order": "parallel spins", "energy_meV_per_magnetic_atom": 0}]}, "structure": {"cell": {"a": 5.456, "b": 6.394, "c": 7.351, "alpha": 109.01, "beta": 92.08, "gamma": 114}, "sites": [["Mg", "2i", 0.2886, 0.5563, 0.4111], ["Cr", "1a", 0, 0, 0], ["Cr", "1b", 0, 0, 0.5], ["S", "2i", 0.4837, 0.1446, 0.0101], ["F", "2i", 0.0249, 0.7036, 0.4921], ["F", "2i", 0.0457, 0.9306, 0.2322], ["F", "2i", 0.0734, 0.3323, 0.1485], ["F", "2i", 0.3855, 0.1638, 0.6035], ["F", "2i", 0.4907, 0.632, 0.6653]], "relaxed_in": "r²SCAN+U (U = 1 eV on Cr)", "starting_structure": "a calculated one from the Alexandria database"}, "ground_state": {"method": "r²SCAN+U", "program": "dft", "energy_above_hull_meV_per_atom": 186}, "notes_on_the_results": {"notes": ["By their coarse meshes of k-points, the list's energies can be several meV off.", "The crystal's relaxation began in space group P1 with 16 atoms in the primitive cell, and ended within 0.03 Å of the higher symmetry of space group P-1.", "Spins are opposed in all of the Cr1–Cr2 pairs at 3.68 Å. The spins form alternating (1 0 −2) layers, 3.1 Å apart. The pairs that F bridges at over 140° are Cr–F–Cr at 3.68 Å (145°), all opposed.", "This is the lowest state found from 20 collinear starts. The list's distances and energies, per Cr, are from rougher runs with fewer k-points, on the structure relaxed from parallel spins. With the two compared states relaxed and with the full k-points, this state lies 14.4 meV per Cr below parallel spins. The list leaves out further states, from −10.7 up."]}}